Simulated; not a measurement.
{"formula": "H", "space_group": "Pa-3", "property": "orbital make-up of the electronic states", "method": {"name": "r²SCAN+rVV10, with Löwdin's projections of the states", "program": "our DFT code", "known_error": "In our tests on 61 crystals, our DFT code and VASP agreed within 0.05 eV on a centre and 1 point on a share nine times in ten, but another choice of orbitals often changes a share by 10 to 60% of itself, and typically moves a centre by 0.1 eV, or by 0.3 for an early metal's d and 0.7 for a metal's p."}, "notes": ["Our DFT code projects the states on free atoms' orbitals, made orthogonal by Löwdin's method, and our own script averages over energy, so counts and shares are approximate.", "A shell's centre is the mean energy of the middle 80% of its filled states, over all its element's atoms, and its marks are the means around their 10% and 90% points. Its count includes its share of the bonds, so a formally empty shell has one too.", "Energies are from the valence-band top, and states are counted down to −12 eV. A shell may have gaps between its marks, so its centre is a mean and needn't be a level. Weight in a distant band can pull a mark far out, and the centre too.", "The shares of the highest filled and the lowest empty state are means over any states that are degenerate with them. Those within 0.3 eV can differ, since a flatter band nearby can outweigh that state.", "The remaining notes are on the crystal's structure and ground state.", "In a crystal of molecules, the gap in r²SCAN+rVV10 was typically 35 to 45% narrower than by G₀W₀ in our tests."], "caution": "Some of these results are doubtful; see the notes after them.", "values": {"filled_shells": {"H 1s": {"electrons_per_atom": 1.0, "centre_eV": -0.48, "lower_mark_eV": -1.3, "upper_mark_eV": -0.1}}, "shares_within_0.3_eV_of_the_valence_band_top_percent": {"H 1s": 98, "the rest": 2}, "shares_within_0.3_eV_of_the_conduction_band_bottom_percent": {"H 1s": 58, "the rest": 42}, "shares_of_the_highest_filled_state_percent": {"H 1s": 99, "the rest": 1}, "shares_of_the_lowest_empty_state_percent": {"H 1s": 59, "the rest": 41}}, "structure": {"cell": {"a": 4.563}, "sites": [["H", "8c", 0.047, 0.047, 0.047]], "relaxed_in": "r²SCAN+rVV10", "starting_structure": "a calculated one from the Materials Cloud three-dimensional crystals database, as copied in the data set Massive Atomic Diversity"}, "ground_state": {"method": "r²SCAN+rVV10", "program": "our DFT code", "energy_above_hull_meV_per_atom": 0, "magnetic_order": "none"}, "notes_on_the_results": {"notes": ["The rest of the states lies in shells that aren't named, such as most elements' outer s, or in no orbital, as between the atoms. At the conduction-band bottom it is so large that the named shells are a poor description."]}, "run_times": {"this_property": ["Our DFT code, r²SCAN+rVV10 single point with density of states (8 atoms, 6×6×6 k-mesh, 12×12×12 k-mesh for the density of states): 4 s on 16 vCPUs (AMD EPYC)."]}}